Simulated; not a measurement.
{"formula": "Cs2Ru(NO)Cl5·2H2O", "space_group": "P2_1/c", "property": "barrier to an ion's migration", "of": {"ion": "Cs", "charge": 1, "mechanism": "vacancy", "path": "the easiest that leads in all three directions"}, "method": {"name": "r²SCAN in a supercell, on paths from nudged elastic bands in the learned potential PET-MAD", "program": "The DFT code, with UPET 0.3.1 and ASE 3.30 for the paths", "known_error": ""}, "notes": ["The barrier is the least energy, above the lowest form of one isolated vacancy, at which the hops that were found join into one network in three directions. The energy to make the vacancy, its binding to other defects, and zero-point motion are left out.", "The supercell has 128 atoms and repeats every 13.8 Å, with the crystal's lattice held. The vacancy is made by removing Cs⁺, against a uniform background charge, so no polaron goes with it.", "The potential's own figures come from structures that the learned potential PET-MAD relaxed and DFT didn't. The potential was trained on r²SCAN, and has no notion of charge.", "An element's sites are numbered in the order in which the structure lists them.", "The search follows a limited number of forms and hops, and can miss a lower path.", "Fixed settings of the search for hops, unless a run says otherwise: BFGS relaxes the defect's forms to 0.015 eV/Å or for 150 steps, whichever comes first. Each hop is first relaxed halfway along, in up to 5 of the roomiest ways past the atoms in between. Only hops that may bear on a barrier, and a few more, get a band, by one of those ways. Another way gets one only if its middle lies below that band's top, so a lower way can be missed. A band starts with 5 to 9 images between its ends, and has springs of 1 eV/Å² and the improved tangent. FIRE moves it to 0.3 eV/Å or for 25 steps, and then, with its top image climbing and looser limits for the others, to 0.04 eV/Å or for 80 steps. A band that passes a resting place is split there. A top image that hasn't settled is then moved on its own, by BFGS. A hop is given up if its ends relax to other places, if over 0.12 eV/Å is left on its top image, or if an atom jumps over 2.2 Å between images. In a larger cell BFGS relaxes each form and saddle to 0.01 eV/Å or for 110 steps, with a saddle kept from moving along its unstable mode, or along its band if none is found. It counts as lost there if its fastest atom's distance to one of its 4 nearest neighbours changes by over 0.3 Å. Any band still running 120 minutes into the search is stopped, and so is any relaxation at 180 minutes.", "Fixed settings of the denser bands in PET-MAD: up to 12 hops that still have no saddle, and may decide the easiest path or the barrier that was asked for, get such bands from two starts, and keep the lower. Those have 7 to 35 images between their ends, whatever number the run has set, and springs of 5 eV/Å². FIRE moves them whole for up to 250 steps, and only then do their top images climb, by BFGS. They are given up 220 minutes into the search, and in this potential the search's other two limits on time are 180 minutes longer than usual.", "Fixed settings of DFT's correction of a hop: it takes up to 10 quasi-Newton steps, which start from the potential's force constants and move no atom over 0.2 Å. They end once the next is predicted to change the energy by under 0.02 eV, or 0.06 after the last that is allowed, and that change is added. A saddle whose first forces reach 0.15 eV/Å (rms) is also tested by a step off it, if any step is left.", "The remaining notes are on the crystal's structure and ground state.", "The gap in r²SCAN is typically 20 to 30% too narrow, by our tests."], "caution": "Some of these results are doubtful; see the notes after them.", "structure": {"cell": {"a": 11.91, "b": 7.057, "c": 16.197, "beta": 103.85}, "sites": [["Cs", "4e", 0.047, 0.0374, 0.3404], ["Cs", "4e", 0.3402, 0.6523, 0.4168], ["Ru", "4e", 0.2931, 0.1587, 0.5971], ["O", "4e", 0.1415, 0.1935, 0.0436], ["O", "4e", 0.2304, 0.656, 0.7478], ["O", "4e", 0.4929, 0.5614, 0.1698], ["N", "4e", 0.4134, 0.0286, 0.6409], ["H", "4e", 0.0898, 0.1429, 0.078], ["H", "4e", 0.1271, 0.1158, 0.9911], ["H", "4e", 0.2195, 0.7734, 0.1951], ["H", "4e", 0.2561, 0.533, 0.733], ["Cl", "4e", 0.0516, 0.5318, 0.3816], ["Cl", "4e", 0.1794, 0.6214, 0.0594], ["Cl", "4e", 0.2335, 0.1801, 0.7269], ["Cl", "4e", 0.3313, 0.1617, 0.4593], ["Cl", "4e", 0.3888, 0.0439, 0.1253]], "relaxed_in": "r²SCAN", "starting_structure": "a measured one from the Crystallography Open Database"}, "values": {"barrier_in_all_three_directions_eV": 0.93, "hops_calculated_in_DFT": [{"between": "Cs2 and Cs2", "length_Å": 4.63, "direction": "along ⟨221⟩", "saddle_above_the_lowest_form_eV": 0.66}, {"between": "Cs1 and Cs1", "length_Å": 5.57, "saddle_above_the_lowest_form_eV": 0.93}], "energy_above_the_lowest_form_eV": {"Cs2": 0.0, "Cs1": 0.06}, "neighbours_of_the_moving_ion": {"at_the_limiting_saddle": "2 O at 3.06 Å and 4 Cl at 3.20 to 3.71 Å", "nearest_other_atom_there": "H at 3.18 Å", "nearest_O_there_had_they_not_moved": "2.73 Å", "nearest_O_when_it_is_on_its_lattice_site": "2 at 3.23 to 3.73 Å"}, "by_the_learned_potential_alone": {"barrier_in_all_three_directions_without_size_correction_eV": 1.01, "energies_along_the_limiting_hop_without_size_correction_eV": [0.08, 0.2, 0.44, 0.74, 0.93, 1.01, 0.91, 0.71, 0.42, 0.18, 0.08], "limiting_hop_bows_by_Å": 0.0}}, "ground_state": {"method": "r²SCAN", "program": "dft", "energy_above_hull_meV_per_atom": 15, "magnetic_order": "none"}, "notes_on_the_results": {"notes": ["As the potential relaxes it in this supercell, without DFT, the vacancy is lowest at Cs2 (1 atom of H has moved 1.3 Å). It is 0.08 eV higher at Cs1.", "The path also needs 2 other kinds of hop, with lower saddles, which this calculation left to the potential.", "The barrier isn't corrected for the strain between the defect and its periodic copies, which is often worth 0.1 eV. The potential's correction, from a cell of 256 atoms (14.1 Å), wasn't applied, since not every form and saddle could be followed into that cell.", "On the potential's vacancy and saddle, r²SCAN found forces of 0.30 eV/Å (rms). Relaxing them in r²SCAN moved atoms by up to 0.09 Å. That took 4 steps for the vacancy and 2 steps for the saddle.", "Of 11 candidate hops, the potential has a finished band for 6. With no correction for the cell's size, it has the limiting hop's top at 1.01 eV. The lowest hops that this calculation left to the potential are one from Cs1 to Cs1, of 4.55 Å, with its top at 0.51 eV; one from Cs2 to Cs1, of 4.36 Å, at 0.54 eV; one from Cs2 to Cs1, of 5.48 Å, at 0.95 eV. Those with no finished band include one from Cs2 to Cs1, of 7.73 Å, whose roughly relaxed middle lies at 1.60 eV.", "The easiest path, which crosses the crystal along b, takes 0.51 eV, by a calculation that rests partly on structures which only the potential relaxed.", "In the supercell the potential has 0.51 eV for the saddle that limits its own easiest path, and on the same structures, with no atom moved, a second potential, PET-OMat, has 0.42 eV."]}, "run_times": {"this_property": ["The learned potential PET-MAD, relaxations and nudged elastic bands for a vacancy's hops, then single points of the smaller cell in PET-OMat (127 atoms, at least 6 paths, minima and saddles relaxed again with 255 atoms): 32 min on 16 vCPUs (Intel Xeon).", "The learned potential PET-MAD, finite-difference Hessian to precondition DFT's steps, 4 runs (127 atoms): 2.4 to 2.6 min each on 4 vCPUs (AMD EPYC), summing to 10 min.", "r²SCAN single point, 18 runs (127 atoms, 1 k-point, charged cell): 21 to 45 s each on 16 vCPUs (Intel Xeon), summing to 10 min.", "Together these used 12 vCPU-hours."]}}